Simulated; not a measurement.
{"fragment": "Nb(N(CH3)2)5", "formula": "NbC10H30N5", "face": "NbSi₂(10-12)", "about": "Part of a network of reactions for the thermal atomic layer deposition of NbSi2 on itself. The slab was cut from the crystal at rev-vdW-DF2's lattice (a = 4.810, c = 6.607 Å), and is 7.6 Å thick, with its lowest 52% of atoms held and Si outermost. In rev-vdW-DF2 it had the lowest surface energy, by only 1 to 3%, of 24 endings of 6 low-index faces that aren't polar, each in its smallest cell, at chemical potentials midway between those of the film's equilibria with its two neighbouring solids. In rev-vdW-DF2's tests of this slab with Cl, CO and an adatom, a finer k-mesh than the energies' moved an energy of adsorption by up to 0.006 eV (0.5%), a wider cell (where the site was the same) by 0.01 eV (1.0%), and more held layers by 0.03 eV (2.5%), where the percentages are of those energies' mean size.", "method": "Plane-wave PAW DFT. rev-vdW-DF2 made the structures and vibrations, from starts that learned potentials proposed, and r²SCAN+rVV10, optB88-vdW and RPBE are single points on those structures. optB88-vdW is close kin to rev-vdW-DF2, so their agreement shows little, and RPBE has no dispersion, so it binds large fragments too weakly. A star marks what is adsorbed. Each fragment is alone in its cell on a clean face, where a film that grows is crowded and rough. Energies are electronic, with no zero-point energy unless they say so. The slab is Nb36Si80, with its lowest 60 atoms held, in a cell of 2.05 nm² by 27.5 Å, with a dipole correction. Its k-mesh is 2×2 shifted for structures and 2×2 shifted for energies, which are extrapolated from a Gaussian smearing of 0.2 eV. Each energy had a search for lower electronic states. rev-vdW-DF2's also tested for a magnet, and the other methods have spin only where it found one. Free molecules and solids were relaxed in rev-vdW-DF2 too, in cells and meshes of their own, and each method has one cutoff for them and the slab. Atoms count as bonded within 1.22 times the sum of their covalent radii plus 0.1 Å, and hollows of different stacking aren't told apart. Wavenumbers are with the slab held still, so by the reduced mass the stretch of a bond to one of its atoms is too low, by up to about half where that atom is much the lighter.", "search": "The learned potential PET-MAD relaxed 112 starts, which were made by bringing the free molecule down onto the face, so a form that lies behind a barrier isn't among them. It then tried 96 changes to the lowest. Another learned potential relaxed 144 more starts. DFT relaxed 4 of the proposed structures. Its metal stayed off the slab. ", "known_errors": ["Against 9 binding energies of H, O and small molecules on Ru, Rh and Ir, derived from measurements, the mean absolute error was 0.33 eV (29% of the mean size) in rev-vdW-DF2, 0.49 (43%) in r²SCAN+rVV10, 0.33 (29%) in optB88-vdW and 0.29 (25%) in RPBE. In rev-vdW-DF2, all of them were too strong. RPBE's error is mostly that of NH₃ and two alkanes, which it binds too weakly or not at all. In rev-vdW-DF2, 7 differences between them of over 0.2 eV (0.61 on average) were 25% off, and 100% had the right sign. So rev-vdW-DF2 missed our pass mark (0.2 eV and 25%, with differences under 50% off and 85% right in sign). Trends between faces are barely tested. No measured case had a halogen, a precursor or a large ligand, or was on Mo or a compound.", "In all 26 whole reactions that were checked against tabulated enthalpies (of metal halides, carbonyls and RuO₄), all four methods put the way from the gaseous precursor to the film too far uphill, by a mean 1.6 to 1.9 eV a molecule (47% to 57% of the mean size). Their spread doesn't show this error, and how it's shared among the steps is unknown.", "A random 75 early fragments were searched again, about three times as hard and from another seed. In rev-vdW-DF2 that found a state over 0.1 eV lower (3% of a mean formation energy) in 6 of them, by at most 0.8 eV. The larger ones among them had had about 50 to 65 starts on PET-MAD, where later ones have 112."], "adsorption_energy_eV": {"reaction": "Nb(N(CH3)2)5(g) → Nb(N(CH3)2)5*", "rev-vdW-DF2": -0.97, "r²SCAN+rVV10": -1.0, "optB88-vdW": -1.18, "RPBE": 0.63, "range": "1.81 eV, 192% of their mean size (0.21 eV without RPBE)", "signs": "differ, but only by RPBE's"}, "formation_energy_eV": {"reaction": "Nb(solid) + 10 CH4(g) + 5 NH3(g) → Nb(N(CH3)2)5* + 12.5 H2(g)", "rev-vdW-DF2": 8.01, "r²SCAN+rVV10": 9.11, "optB88-vdW": 7.34, "RPBE": 12.5, "range": "5.16 eV, 56% of their mean size (1.77 eV without RPBE)", "signs": "agree"}, "desorption": {"about": "Whole, by detailed balance with an ideal gas, assuming that every collision sticks with no barrier, on 15 sites a nm². It may react sooner. The adsorbate's atoms vibrate harmonically on a rigid slab, with imaginary modes and those under 50 cm⁻¹ raised to that, which understates the entropy of what is loosely bound.", "°C": [200, 300, 400], "rev-vdW-DF2_zero_point_change_on_adsorbing_eV": 0.02, "free_energy_of_adsorption_at_10_Pa_eV": {"rev-vdW-DF2": [0.48, 0.77, 1.06], "r²SCAN+rVV10": [0.45, 0.74, 1.03], "optB88-vdW": [0.27, 0.56, 0.85]}, "log10_rate_constant_per_s": {"rev-vdW-DF2": [8.7, 10.4, 11.5], "r²SCAN+rVV10": [8.4, 10.1, 11.3], "optB88-vdW": [6.5, 8.5, 9.9], "range": [2.2, 1.9, 1.6]}, "unbound_at_this_structure_or_too_weakly_bound_for_a_rate_in": ["RPBE"]}, "in_rev-vdW-DF2": {"bonded": "no bond to the slab", "bonds_to_the_slab_Å": "none, and the nearest contact is 2.72 Å", "own_bonds_Å": {"Nb1–N6": 2.06, "C2–N6": 1.45, "N6–C7": 1.46, "Nb1–N15": 1.98, "C11–N15": 1.45, "N15–C16": 1.45, "Nb1–N24": 2.07, "C20–N24": 1.45, "N24–C25": 1.46, "Nb1–N33": 2.07, "C29–N33": 1.46, "N33–C34": 1.45, "Nb1–N42": 2.08, "C38–N42": 1.46, "N42–C43": 1.45}, "bader_charge_e": 0.05, "bader_charges_e": {"Nb1": 2.35, "C2": 0.33, "N6": -1.09, "C7": 0.33, "C11": 0.34, "N15": -1.11, "C16": 0.34, "C20": 0.33, "N24": -1.09, "C25": 0.33, "C29": 0.33, "N33": -1.1, "C34": 0.33, "C38": 0.32, "N42": -1.11, "C43": 0.33}, "work_function_eV": {"clean": 4.98, "with_it": 4.31}, "largest_move_of_a_slab_atom_Å": 0.04, "wavenumbers_cm-1": "19 22 34 38 41 50 54 74 80 88 91 110 116 128 143 155 159 169 180 188 193 201 208 215 221 225 230 247 250 264 269 278 284 295 299 317 330 335 347 366 376 380 389 512 514 525 529 549 924 928 934 945 964 1017 1019 1031 1032 1040 1049 1052 1053 1056 1060 1090 1096 1103 1107 1108 1121 1126 1130 1132 1148 1195 1202 1209 1215 1237 1365 1368 1373 1375 1387 1389 1390 1397 1399 1405 1407 1410 1411 1413 1416 1418 1420 1423 1429 1429 1430 1432 1434 1436 1438 1441 1446 1448 1449 1456 2776 2780 2805 2810 2820 2834 2852 2855 2856 2863 2864 2865 2870 2873 2886 2887 2887 2888 2899 2906 2992 3001 3015 3016 3023 3024 3026 3035 3058 3060", "poses_and_their_eV_above_it_on_the_structures_mesh": [["no bond to the slab", 0.0], ["no bond to the slab", 0.03]], "structure_Å": "Nb1 0.00 0.00 4.16; C2 2.72 0.19 2.58; H3 2.17 -0.50 1.93; H4 3.70 -0.26 2.82; H5 2.93 1.11 1.99; N6 1.96 0.49 3.78; C7 2.71 1.40 4.63; H8 2.15 1.64 5.54; H9 3.69 0.96 4.91; H10 2.94 2.36 4.11; C11 -0.62 1.08 6.93; H12 -1.34 0.60 7.62; H13 0.08 1.68 7.54; H14 -1.18 1.77 6.27; N15 0.09 0.09 6.14; C16 0.85 -0.84 6.96; H17 1.36 -1.59 6.34; H18 1.61 -0.31 7.56; H19 0.18 -1.38 7.67; C20 -2.92 -0.36 2.89; H21 -3.15 -1.33 2.39; H22 -2.51 0.32 2.13; H23 -3.89 0.04 3.24; N24 -1.99 -0.54 3.98; C25 -2.54 -1.48 4.95; H26 -1.87 -1.62 5.80; H27 -3.52 -1.13 5.32; H28 -2.72 -2.48 4.49; C29 1.80 -2.53 3.72; H30 2.29 -2.74 2.74; H31 1.69 -3.51 4.23; H32 2.47 -1.90 4.31; N33 0.49 -1.91 3.54; C34 -0.33 -2.80 2.73; H35 -1.33 -2.40 2.57; H36 -0.41 -3.80 3.20; H37 0.14 -2.97 1.74; C38 -1.87 2.47 3.59; H39 -1.79 3.47 4.06; H40 -2.34 2.63 2.60; H41 -2.53 1.85 4.20; N42 -0.54 1.88 3.46; C43 0.30 2.84 2.77; H44 0.43 3.76 3.38; H45 -0.17 3.17 1.81; H46 1.29 2.43 2.54"}, "run_times": ["a search for a fragment's poses with the learned potential PET-MAD (162 atoms): 1,676 s on 16 vCPUs (AMD EPYC).", "relaxations with a learned potential, and not DFT (162 atoms): 29 s on one shared H100.", "rev-vdW-DF2 relaxation of a slab, 5 runs (116 to 162 atoms): 73 to 2,385 s each on 16 vCPUs (AMD EPYC, Intel Xeon).", "rev-vdW-DF2 single point on a slab, with a search for lower electronic states, 3 runs (116 to 162 atoms): 57 to 589 s each on 16 vCPUs (AMD EPYC, Intel Xeon).", "r²SCAN+rVV10 single point on a slab, with a search for lower electronic states, 2 runs (116 to 162 atoms): 166 to 219 s each on 16 vCPUs (AMD EPYC).", "optB88-vdW single point on a slab, with a search for lower electronic states, 2 runs (116 to 162 atoms): 73 to 124 s each on 16 vCPUs (AMD EPYC, Intel Xeon).", "RPBE single point on a slab, with a search for lower electronic states, 2 runs (116 to 162 atoms): 41 to 81 s each on 16 vCPUs (AMD EPYC).", "rev-vdW-DF2 force constants of an adsorbate by finite differences in the DFT code, 8 runs (162 atoms): 897 to 2,924 s each on 16 vCPUs (AMD EPYC, Intel Xeon)."]}